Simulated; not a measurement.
{"title": "Selective deposition: binding and first reactions of RuO₄ [ruthenium tetroxide] on hydroxylated wurtzite ZnO(0001), with 5.6 bridging OH per nm²", "notation": "A star marks what is bound to the surface.", "series": [{"series": "Selective deposition: RuO₄ [ruthenium tetroxide] on each surface", "what_changes": "the surface"}, {"series": "Selective deposition: each precursor on hydroxylated wurtzite ZnO(0001), with 5.6 bridging OH per nm²", "what_changes": "the precursor"}], "method": {"slab": "The slab was cut from the bulk crystal, with 4 bilayers, of which the lowest 2 are held. It has one OH for every two top Zn, at places that were sought with the learned potential PET-MAD and ranked in r²SCAN+rVV10. Its back has H on half of the O, which fills its bands. For this record DFT relaxed all but the 54 held atoms of the slab's 114 (Zn₄₈H₁₂O₅₄), in a periodic cell of 11.17 by 11.17 Å at 120° (1.08 nm²) that is 30 Å high.", "dft": "Plane-wave PAW DFT, with a cutoff of 540 eV (around which the plane waves fade out), the Γ point alone, Gaussian smearing of 0.01 eV and a dipole correction. Each gas is one molecule in a box, at the same cutoff. Structures were converged on r²SCAN+rVV10's own forces, to 0.03 eV/Å unless a doubt says otherwise, by our optimiser, in which a learned potential only chooses the next point. Each energy is then a single point with a search for lower electronic states, magnetic ones included. The values in HSE06-D3(BJ), optB88-vdW and rev-vdW-DF2 are such single points on r²SCAN+rVV10's structures, and not those methods' own minima or saddles. ωB97M-V was run only where r²SCAN+rVV10 gives the slab a gap of over 1.2 eV in all the states concerned.", "search_for_poses": "Poses of the whole molecule were proposed by the learned potential PET-MAD-S 1.6.0 and another learned potential, from 208 starts and by brief heating. DFT relaxed 6 of the lowest. The bound state is the lowest that stayed whole, of those and of the reactions' own starts, and a lower one may exist.", "search_for_reactions": "The sorts of reaction were chosen by rule, from the molecule's groups and the face's sites. Each was searched with the potential PET-MAD (PET-MAD-S 1.6, learned from r²SCAN without spin), with D3(BJ) added, from many docked starts at a few sites of each kind and from the lowest poses, by climbing from half-made bonds and by driving them. A second search with a learned potential proposed further paths. DFT followed the likeliest paths of the likeliest sorts, going by their tops and by how firmly their products are held. A product is its own path's, and a lower one may lie at another site. A saddle has a negative curvature in DFT, and was followed down on both sides. No barrier was searched for between the gas, the bound state and a path's own start, unless its outcome or doubts say so. A lower path, or another reaction altogether, may exist.", "warnings": "The optimiser's points go through the program's interface for dynamics, which can warn of a trajectory's energy whenever the search jumps to an unrelated structure. A real change of electronic state at a given structure shows against its single point, and is then listed as a doubt.", "states": "All of these are r²SCAN+rVV10's, unless a key names another method. An atom's number is its place in the cell, and a bonded neighbour is any atom within about 1.3 times the sum of the covalent radii, which at a saddle can be a mere contact. Energies count from the surface before the step, with any arriving gas far away. An imaginary wavenumber is from DFT's curvature along a direction that the optimiser's model gave, so its size is a lower limit. Atoms' moments are Hirshfeld's. A slab's gap and edges are those of the whole thin slab at its k-points, surface states and underside included, so they aren't the material's own. Where a molecule has no bound empty level, its LUMO is a state of its box. The dipole is the whole cell's, and is positive where its positive end is on top. Lists of vibrations hold the other atoms still, and so can give a smaller imaginary one. Positions are those of the molecule and the atoms that hold it, with the vacuum along +z."}, "known_errors": ["This method's transition states missed our check against measurements: r²SCAN+rVV10 put 18 of 19, mostly of small molecules on silicon and metals, lower against the gas than experiments do, and was off by 0.38 eV on average (76% of their mean size, or 3.7 decades in a rate at 250 °C), and rev-vdW-DF2 by 0.30 eV (59%). A second check judged r²SCAN+rVV10's mean errors by pass marks that we fixed beforehand. Its measurements are mostly of small molecules, and its desorptions mostly of weakly bound ones, near 200 K. The 55 free-energy barriers to desorption from metals were 22% off, mostly too high, which passes, but is no better than guessing one value for all (rev-vdW-DF2 was 30% off, mostly too low, and misses). Without Au and Ag r²SCAN+rVV10's error is 32%, which would miss. The 31 on bare oxides and graphite were 18% off, which passes (rev-vdW-DF2 was 29% off, and misses). The 20 prefactors of desorption were 1.5 decades off, mostly too high, which only just passes, but is no better than guessing one value for all. The 16 free-energy barriers to a first reaction on metals were 26% off, mostly too low, which misses (rev-vdW-DF2 was 26% off, mostly too low, and misses). The 14 free-energy barriers to a layer's decomposition on metals were 51% off, mostly too high, which misses, and is no better than guessing one value for all (rev-vdW-DF2 was 50% off, and misses). The worst was four times too high, in a perfect layer that left its fragments no free site, and 3 more layers gave no value. The 10 chances that a precursor reacts at a collision were 4.2 decades off, too high in 8, which misses, and is no better than guessing one value for all (rev-vdW-DF2 was 4.0 decades off, too high in 8, and misses). About half of those references are our estimates from the dose that saturates a face, whereas the calculation is for its best site. The 12 chances that H₂ or CH₄ reacts at a collision with a metal were 1.6 decades off, too high in 12, which passes (rev-vdW-DF2 was 1.0 decades off, too high in 10, and passes). The 43 full layers' densities were 27% off, which misses. On metals the outcome was right for 42 of 43 molecules that react on heating, and 18 of 27 that leave whole, which misses. Another 5 of its slowest cases hadn't ended. No rate was checked for a precursor of Mo, Ru or Hf, on a native oxide, or for any precursor on a layer.", "In r²SCAN+rVV10, 39 bound states moved by 0.02 eV on average (1% of the binding), and by 0.2 eV at most. The tops of 34 fastest reactions moved by 0.11 eV (11% of the barrier): four were lower by 0.1 to 0.5 eV, and three were higher, the worst by 0.8 and 1.2 eV. Once a slower reaction's top fell by 0.5 eV, which made it the fastest. Both searches share their potentials and their rules for sites, so they can miss the same path.", "Outside the rates, energies are electronic ones, extrapolated to no smearing, with no zero-point, thermal or entropy terms and no spin–orbit coupling. They hold for this slab and coverage, and the slab's size wasn't varied for this case.", "The face is one ideal slab, without steps, defects or impurities other than any that its description names, and it carries one such molecule in each cell.", "These are calculated steps on ideal slabs, and no forecast of whether or where a film grows, even where the methods agree. A rule that we built on such steps called 22 of 50 published cases of selective deposition rightly (44%), where always saying “no selectivity” gets 25."], "doubts": ["The slab is undoped, so the field of the crystal's spontaneous polarisation isn't screened by carriers.", "Some of these results are doubtful; see the notes after them."], "binding": {"value": {"quantity": "adsorption energy, which is negative where it binds. With its sign turned it's the barrier to desorption, if none lies in the way of adsorption", "eV": {"r²SCAN+rVV10": -1.18, "HSE06-D3(BJ)": -0.98, "optB88-vdW": -1.06, "rev-vdW-DF2": -0.93}, "agreement": "The slab's 4 methods with dispersion agree on the sign, and span 0.25 eV, or 21% of r²SCAN+rVV10's value."}, "relaxed_poses_above_the_lowest_in_r²SCAN+rVV10_eV": "0.00, 0.03, 0.06, 0.06, 0.24, 0.35. These are the relaxations' own energies, before any search for a lower magnetic state.", "held_by": "2 bonds between its O and the face's Zn, 1 bond between its Ru and the face's O and 1 hydrogen bond between its O and the face's H", "shortest_distances_Å": {"its O to the face's Zn": 2.06, "its Ru to the face's O": 2.14, "its O to the face's H": 2.05}, "its_most_stretched_bond": "Ru–O, by 4%", "states": {"the surface alone": {"bonded_neighbours_Å": {"Zn99": "O87 1.94, O90 1.94, O81 1.95, O105 2.09", "O105": "H111 0.96, Zn99 2.09, Zn91 2.20, Zn94 2.20"}, "bader_charges_e": {"Zn99": 1.29, "O105": -1.25}, "gap_eV": {"r²SCAN+rVV10": 1.57, "HSE06-D3(BJ)": 2.86}, "band_edges_from_the_vacuum_eV": {"r²SCAN+rVV10": {"highest_filled": -4.23, "lowest_empty": -2.67}, "HSE06-D3(BJ)": {"highest_filled": -4.99, "lowest_empty": -2.13}}, "dipole_e_Å": 0.35}, "the free molecule": {"bonded_neighbours_Å": {"Ru115": "O119 1.68, O116 1.68, O118 1.68, O117 1.68", "O116": "Ru115 1.68"}, "bader_charges_e": {"Ru115": 2.42, "O116": -0.61}, "homo_lumo_gap_eV": {"r²SCAN+rVV10": 3.5, "HSE06-D3(BJ)": 4.49}}, "the bound molecule": {"bonded_neighbours_Å": {"Zn99": "O81 1.92, O90 1.92, O87 1.94, O116 2.06", "O105": "H111 0.99, Zn94 1.94, Ru115 2.14", "Ru115": "O117 1.68, O118 1.72, O119 1.74, O116 1.74, O105 2.14", "O116": "Ru115 1.74, Zn99 2.06"}, "bader_charges_e": {"Zn99": 1.31, "O105": -1.2, "Ru115": 2.44, "O116": -0.8, "sum over the atoms from the gas": -0.36}, "gap_eV": {"r²SCAN+rVV10": 0.22, "HSE06-D3(BJ)": 0.88}, "dipole_e_Å": -0.67}}, "vibrations": {"method": "r²SCAN+rVV10, harmonic, with imaginary wavenumbers written as negative", "moving_atoms": "H2O5Ru", "zero_point_energy_less_the_reactants_eV": 0.06, "wavenumbers_per_cm": [3612, 3140, 1247, 949, 893, 880, 834, 808, 679, 591, 511, 436, 391, 377, 363, 326, 299, 215, 180, 159, 109, 81, 59, 47]}, "positions_Å": "O81 7.33 3.26 14.84; O87 10.20 1.68 14.73; O90 10.18 4.83 14.72; Zn91 12.01 1.42 15.52; Zn94 12.02 4.77 15.48; Zn99 9.21 3.26 15.25; O105 11.57 4.76 17.37; H111 10.91 5.49 17.49; Ru115 10.78 2.98 18.27; O116 9.37 3.35 17.30; O117 10.95 3.89 19.67; O118 10.24 1.48 18.91; O119 12.17 2.35 17.43"}, "reactions": [{"sort": "addition of the face's O–H to its oxo ligand", "equation": "O–H* + RuO₄ → O–RuO₃(OH)*", "reacting_bonds": {"where_the_path's_search_began": "at an OH bonded to three Zn, with the proton of a neighbour, an OH bonded to three Zn", "bonds_to_form": ["H109–O117", "Ru115–O106"], "bonds_to_break": ["O103–H109"], "pairs_that_the_search_drew_together": ["H112–O103"], "bonds_free_to_break_or_stay": ["O106–H112"]}, "outcome": "One saddle was found on the path. At the path's start a proton had already moved. Driven back in DFT, that crossed a saddle at about -0.90 eV in r²SCAN+rVV10, which isn't clearly above the rest of the path. The product has a lower form, which a learned potential found and DFT relaxed, and the way to it wasn't calculated. The reaction energy is that form's.", "doubts": ["Some of these results are doubtful; see the notes after them."], "values": [{"quantity": "barrier, from the bound molecule to the highest saddle", "eV": {"r²SCAN+rVV10": 0.23, "HSE06-D3(BJ)": 0.51, "optB88-vdW": 0.38, "rev-vdW-DF2": 0.38}, "agreement": "The slab's 4 methods with dispersion span 0.28 eV, or 122% of r²SCAN+rVV10's value."}, {"quantity": "energy of the highest saddle, from the reactants apart", "eV": {"r²SCAN+rVV10": -0.94, "HSE06-D3(BJ)": -0.47, "optB88-vdW": -0.68, "rev-vdW-DF2": -0.55}, "agreement": "The slab's 4 methods with dispersion agree on the sign, and span 0.47 eV, or 50% of r²SCAN+rVV10's value."}, {"quantity": "reaction energy with all the products on the surface, from the reactants apart", "eV": {"r²SCAN+rVV10": -1.16, "HSE06-D3(BJ)": -0.9, "optB88-vdW": -0.97, "rev-vdW-DF2": -0.82}, "agreement": "The slab's 4 methods with dispersion agree on the sign, and span 0.34 eV, or 29% of r²SCAN+rVV10's value."}], "notes": ["In HSE06-D3(BJ) the atoms' moments differ much from r²SCAN+rVV10's in the saddle."], "states": [{"state": "the path's start", "is": "a minimum", "energy_eV": -1.02, "lengths_Å": {"H109–O117": 1.56, "Ru115–O106": 1.82, "O103–H109": 1.02, "H112–O103": 0.96, "O106–H112": 2.91}, "bonded_neighbours_Å": {"O103": "H112 0.96, H109 1.02, Zn97 2.07", "O106": "Ru115 1.82, Zn102 2.06", "H109": "O103 1.02", "H112": "O103 0.96", "Ru115": "O116 1.68, O118 1.79, O119 1.79, O106 1.82, O117 1.85", "O117": "Ru115 1.85, Zn92 2.00"}, "bader_charges_e": {"O103": -1.21, "O106": -0.87, "H109": 0.65, "H112": 0.59, "Ru115": 2.4, "O117": -0.95, "sum over the atoms from the gas": -0.78}, "moments_muB": {"cell": 0.0, "O118": -0.21, "O119": 0.2, "O106": -0.17}, "gap_eV": {"r²SCAN+rVV10": 0.26, "HSE06-D3(BJ)": 1.21}, "dipole_e_Å": -0.58, "other_bonds_since_the_reactants": "Zn92–O117, Zn94–O119 and Zn98–O118 formed, and Zn92–O103, Zn92–O106, Zn94–O105, Zn94–O106 and Zn95–O103 parted"}, {"state": "the saddle", "is": "a saddle", "energy_eV": -0.94, "lengths_Å": {"H109–O117": 1.21, "Ru115–O106": 1.8, "O103–H109": 1.21, "H112–O103": 0.96, "O106–H112": 3.08}, "angles_deg": {"O103–H109–O117": 168, "H112–O106–Ru115": 106}, "imaginary_wavenumber_per_cm": 425, "bonded_neighbours_Å": {"O103": "H112 0.96, H109 1.21, Zn97 1.98", "O106": "Ru115 1.80, Zn102 2.14", "H109": "O117 1.21, O103 1.21", "H112": "O103 0.96", "Ru115": "O116 1.68, O119 1.77, O118 1.77, O106 1.80, O117 1.94", "O117": "H109 1.21, Ru115 1.94, Zn92 2.00"}, "bader_charges_e": {"O103": -1.22, "O106": -0.86, "H109": 0.63, "H112": 0.57, "Ru115": 2.4, "O117": -1.04, "sum over the atoms from the gas": -0.83}, "gap_eV": {"r²SCAN+rVV10": 0.31, "HSE06-D3(BJ)": 1.16}, "dipole_e_Å": -0.49, "other_bonds_since_the_reactants": "Zn92–O117, Zn94–O119 and Zn98–O118 formed, and Zn92–O103, Zn92–O106, Zn94–O106 and Zn95–O103 parted"}, {"state": "the path's end", "is": "a minimum", "energy_eV": -0.97, "lengths_Å": {"H109–O117": 1.05, "Ru115–O106": 1.79, "O103–H109": 1.48, "H112–O103": 0.96, "O106–H112": 3.35}, "bonded_neighbours_Å": {"O103": "H112 0.96, Zn97 1.92", "O106": "Ru115 1.79, Zn102 2.22", "H109": "O117 1.05", "H112": "O103 0.96", "Ru115": "O116 1.68, O119 1.76, O118 1.77, O106 1.79, O117 1.99", "O117": "H109 1.05, Ru115 1.99, Zn92 2.02"}, "bader_charges_e": {"O103": -1.23, "O106": -0.83, "H109": 0.64, "H112": 0.55, "Ru115": 2.39, "O117": -1.09, "sum over the atoms from the gas": -0.87}, "gap_eV": {"r²SCAN+rVV10": 0.29, "HSE06-D3(BJ)": 0.99}, "dipole_e_Å": -0.49, "other_bonds_since_the_reactants": "Zn92–O117, Zn94–O119 and Zn98–O118 formed, and Zn92–O103, Zn92–O106, Zn94–O106 and Zn95–O103 parted"}, {"state": "the settled product", "bonded_neighbours_Å": {"O103": "H112 0.96, Zn102 2.05, Zn97 2.07", "O106": "Ru115 1.73, Zn94 2.18", "H109": "O117 0.97", "H112": "O103 0.96", "Ru115": "O116 1.68, O119 1.72, O106 1.73, O118 1.73, O117 2.19", "O117": "H109 0.97, Zn92 1.95, Ru115 2.19"}, "bader_charges_e": {"O103": -1.24, "O106": -0.77, "H109": 0.59, "H112": 0.55, "Ru115": 2.42, "O117": -1.2}, "gap_eV": {"r²SCAN+rVV10": 0.21, "HSE06-D3(BJ)": 0.82}, "dipole_e_Å": -0.44}], "vibrations_at_its_top": {"method": "r²SCAN+rVV10, harmonic, with imaginary wavenumbers written as negative", "moving_atoms": "H2O6RuZn", "zero_point_energy_less_the_reactants_eV": -0.05, "wavenumbers_per_cm": [3836, 1613, 1272, 966, 792, 768, 744, 723, 685, 581, 484, 450, 417, 398, 375, 365, 351, 324, 284, 234, 207, 190, 161, 155, 140, 118, 92, 71, 59, -429]}, "positions_Å": {"the saddle": "Zn92 0.87 8.15 15.25; Zn94 0.80 4.56 15.48; Zn97 -2.02 9.60 15.36; Zn98 3.62 6.41 15.58; Zn102 -1.81 6.44 15.38; O103 -1.59 9.40 17.28; O106 -0.70 6.35 17.20; H109 -0.54 8.80 17.31; H112 -2.22 8.95 17.84; Ru115 0.98 6.61 17.80; O116 0.85 6.67 19.48; O117 0.60 8.41 17.21; O118 2.62 7.16 17.41; O119 1.43 4.95 17.37", "the settled product": "Zn92 0.90 8.03 15.41; Zn94 0.78 4.70 15.54; Zn97 -2.00 9.44 15.37; Zn98 3.74 6.39 15.39; Zn102 -1.99 6.60 15.36; O103 -2.15 8.00 16.84; O106 0.90 5.52 17.55; H109 -0.33 7.94 17.51; H112 -2.88 7.99 17.48; Ru115 2.01 6.66 18.24; O116 1.50 7.39 19.67; O117 0.62 8.09 17.34; O118 2.98 7.59 17.15; O119 3.26 5.59 18.75"}, "notes_on_the_results": {"doubts": ["In its product's settled form a further bond (Ru–O) is 30% longer than in the gas, and so has all but parted.", "A lower electronic state turned up at the path's start, and was relaxed there. The path itself was followed in a higher one."]}}], "rates": {"about": "Rates are by transition-state theory, from each named method's energies on r²SCAN+rVV10's structures, with a value for each temperature. The spread is the range of the methods' logarithms. rev-vdW-DF2 and optB88-vdW are close kin, so their agreement shows little. Gases are ideal, with their translation, rigid rotation, symmetry number and spin. Calculated vibrations are r²SCAN+rVV10's harmonic ones, of the whole molecule and of the surface's light atoms that it engages. A small imaginary one counts as real, and any under 50 cm⁻¹ is raised to that. Every site is taken to cover 0.2 nm², to match the calculated one, to ignore its neighbours and to trap each molecule that strikes it while it's empty. Desorption follows from that by detailed balance. “At once” marks a constant over kT/h, about 10¹³ s⁻¹, where this theory fails and no spread is given. A reaction's rate is how fast an unreacted site is converted for good, if that were its only reaction. A product can fall back until its by-product leaves, or until a further step uses it up, which is assumed to take a second. Only the time that a site spends unreacted is counted, so a rate can exceed that step's. The rate includes the wait for a molecule, so it can't exceed the collisions, and methods that all reach that limit may still differ on the barrier. Tunnelling, other conformers and a weakly bound molecule's free gliding are left out, so the spread isn't the whole error. These are single steps on an ideal face, and not rates of growth.", "celsius": [150, 250, 350, 450], "gas_pressure_Pa": 10, "log10_collisions_with_a_site_per_second": [4.3, 4.3, 4.2, 4.2], "the_whole_molecule": {"vibrations": "calculated", "entropy_of_adsorption_J_per_mol_K_at_250_C_and_1_bar": -177, "desorption": {"log10_prefactor_per_second_at_250_C": 17.3, "arrhenius_activation_energy_eV_at_250_C": {"r²SCAN+rVV10": 1.07, "rev-vdW-DF2": 0.83, "optB88-vdW": 0.96, "HSE06-D3(BJ)": 0.88}, "log10_rate_constant_per_second": {"r²SCAN+rVV10": [4.5, 6.9, 8.6, 9.8], "rev-vdW-DF2": [7.4, 9.3, 10.6, 11.5], "optB88-vdW": [5.8, 8.0, 9.5, 10.6], "HSE06-D3(BJ)": [6.8, 8.8, 10.2, 11.1], "spread": [2.9, 2.4, 2.0, 1.7]}}, "log10_share_of_sites_taken_if_it_did_not_react": {"r²SCAN+rVV10": [-0.4, -2.7, -4.4, -5.6], "rev-vdW-DF2": [-3.1, -5.1, -6.4, -7.3], "optB88-vdW": [-1.5, -3.8, -5.3, -6.4], "HSE06-D3(BJ)": [-2.5, -4.6, -5.9, -6.9], "spread": [2.7, 2.4, 2.0, 1.7]}}, "reactions": [{"equation": "O–H* + RuO₄ → O–RuO₃(OH)*", "note": "By r²SCAN+rVV10 at 150 °C its product mostly falls back, so its rate rests on the assumed further step, and would be higher if that is quicker.", "vibrations": "calculated", "over_its_transition_state_from_the_bound_molecule": {"log10_prefactor_per_second_at_250_C": 12.8, "arrhenius_activation_energy_eV_at_250_C": {"r²SCAN+rVV10": 0.13, "rev-vdW-DF2": 0.28, "optB88-vdW": 0.28, "HSE06-D3(BJ)": 0.41}, "log10_rate_constant_per_second": {"r²SCAN+rVV10": [11.2, 11.5, 11.7, 11.8], "rev-vdW-DF2": [9.4, 10.0, 10.5, 10.8], "optB88-vdW": [9.4, 10.0, 10.5, 10.8], "HSE06-D3(BJ)": [7.9, 8.8, 9.4, 9.9], "spread": [3.3, 2.7, 2.3, 1.9]}}, "log10_reverse_rate_constant_per_second": {"r²SCAN+rVV10": [10.8, 11.0, 11.2, 11.3], "rev-vdW-DF2": [10.1, 10.5, 10.7, 10.9], "optB88-vdW": [9.9, 10.3, 10.6, 10.8], "HSE06-D3(BJ)": [8.3, 9.0, 9.5, 9.9], "spread": [2.5, 2.0, 1.7, 1.4]}, "log10_rate_of_first_reaching_its_product_per_site_per_second": {"r²SCAN+rVV10": [4.3, 4.3, 4.2, 4.2], "rev-vdW-DF2": [4.3, 4.2, 3.9, 3.4], "optB88-vdW": [4.3, 4.2, 4.2, 4.0], "HSE06-D3(BJ)": [4.3, 3.9, 3.4, 2.9], "spread": [0.0, 0.4, 0.8, 1.3]}, "log10_rate_per_site_per_second": {"r²SCAN+rVV10": [0.0, -2.3, -3.9, -5.1], "rev-vdW-DF2": [-3.9, -5.5, -6.6, -7.4], "optB88-vdW": [-2.1, -4.1, -5.4, -6.4], "HSE06-D3(BJ)": [-3.0, -4.8, -6.0, -6.9], "spread": [3.9, 3.2, 2.7, 2.3]}}]}, "notes_on_the_results": {"doubts": ["The face has rearranged under the bound molecule, in that 4 of its Zn–O bonds parted. The binding includes that, and no barrier to it was searched for."]}, "run_times": ["placing of the adsorbate's starts, by geometry alone: 3 s on 4 vCPUs (Intel Xeon).", "relaxations with a learned potential, and not DFT, 2 runs (119 atoms): 2 to 28 s each on one shared H100.", "anneals by molecular dynamics, and relaxations with a learned potential, and not DFT, 2 runs (119 atoms): 45 s each on one shared H100.", "search for poses with the learned potential PET-MAD-S 1.6.0 and D3 (119 atoms): 959 s on 16 vCPUs (Intel Xeon).", "r²SCAN+rVV10 relaxation, with the learned potential PET-MAD choosing the steps, 11 runs (114 to 119 atoms): 47 to 276 s each on 16 vCPUs (AMD EPYC, Intel Xeon).", "r²SCAN+rVV10 single point, with a search for lower electronic states, 9 runs (114 to 119 atoms): 55 to 362 s each on 16 vCPUs (AMD EPYC, Intel Xeon).", "r²SCAN+rVV10 relaxation of a molecule in the DFT code, with the learned potential PET-MAD choosing the steps (5 atoms): 27 s on 8 vCPUs (AMD EPYC).", "r²SCAN+rVV10 single point of a molecule in the DFT code, with a search for lower electronic states (5 atoms): 35 s on 8 vCPUs (AMD EPYC).", "search for the step's paths with the learned potential PET-MAD and D3(BJ) (119 atoms): 2,956 s on 16 vCPUs (AMD EPYC).", "first guesses at the step's saddles with the learned potential PET-MAD and D3(BJ) (119 atoms): 415 s on 16 vCPUs (AMD EPYC).", "searches for saddles and their ends with a learned potential, and not DFT, 3 runs (119 atoms): 27 to 147 s each on one shared H100.", "turning groups about their bonds, with no energies: 3 s on 4 vCPUs (AMD EPYC).", "checks of the proposed structures with the learned potential PET-MAD and D3(BJ) (119 atoms): 367 s on 8 vCPUs (Intel Xeon).", "r²SCAN+rVV10 search for saddles and their ends in the DFT code, with the learned potential PET-MAD choosing the steps (119 atoms): 1,292 s on 32 vCPUs (Intel Xeon).", "rev-vdW-DF2 single point, with a search for lower electronic states, 3 runs (114 to 119 atoms): 38 to 276 s each on 16 vCPUs (AMD EPYC, Intel Xeon).", "optB88-vdW single point, with a search for lower electronic states, 3 runs (114 to 119 atoms): 77 to 250 s each on 16 vCPUs (AMD EPYC, Intel Xeon).", "HSE06-D3(BJ) single point, with a search for lower electronic states, 3 runs (114 to 119 atoms): 294 to 1,096 s each on 16 vCPUs (AMD EPYC, Intel Xeon).", "rev-vdW-DF2 single point of a molecule in the DFT code, with a search for lower electronic states (5 atoms): 14 s on 8 vCPUs (AMD EPYC).", "optB88-vdW single point of a molecule in the DFT code, with a search for lower electronic states (5 atoms): 13 s on 8 vCPUs (AMD EPYC).", "HSE06-D3(BJ) single point of a molecule in the DFT code, with a search for lower electronic states (5 atoms): 16 s on 8 vCPUs (AMD EPYC).", "rev-vdW-DF2 single points on 3 structures in the DFT code, with a search for lower electronic states (119 atoms): 703 s on 16 vCPUs (Intel Xeon).", "optB88-vdW single points on 3 structures in the DFT code, with a search for lower electronic states (119 atoms): 532 s on 16 vCPUs (Intel Xeon).", "HSE06-D3(BJ) single points on 3 structures in the DFT code, with a search for lower electronic states (119 atoms): 2,758 s on 16 vCPUs (AMD EPYC).", "r²SCAN+rVV10 force constants by finite differences in the DFT code, 6 runs (114 to 119 atoms): 466 to 1,927 s each on 16 vCPUs (Intel Xeon).", "r²SCAN+rVV10 force constants by finite differences in the DFT code (5 atoms): 96 s on 8 vCPUs (AMD EPYC).", "r²SCAN+rVV10 search for saddles and their ends in the DFT code, with the learned potential PET-MAD choosing the steps, 2 runs (119 atoms): 3,197 to 9,128 s each on 16 vCPUs (AMD EPYC, Intel Xeon)."]}